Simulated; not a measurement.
{"formula": "BaCu2SnS4", "space_group": "P3_121", "property": "point defect", "of": {"defect": "La on Ba's site"}, "method": {"name": "HSE06 supercell at one k-point, with the atoms held where r²SCAN left them after a search in PBEsol, and corrected for its size", "program": "VASP 6.6.1, with our DFT code for the band gap and the permittivities, and pydefect 0.10.1 for the correction"}, "notes": ["Charges from +1 to −3 were calculated, in a supercell of 72 atoms whose images lie 11.1 Å apart. There, at one mean-value k-point, away from Γ, VASP relaxed 20 defect structures with PBEsol, and then, with r²SCAN, the best at each charge that the defect held. A relaxation stops, often at its first step in the second functional, once it is predicted to gain under 4 meV more in the first or 8 meV in the second, and that gain is counted. One that runs out of steps may have up to 50 meV left. The size correction (after Kumagai and Oba) uses a static permittivity of 11.2 to 11.8 by axis.", "Where La has a partly filled d or f shell, its levels are less sure, since its structures and spins come from semilocal functionals, and a hybrid too can misplace such a shell.", "This La has its usual valence at a charge of +1, so at −1 the last electrons may be trapped on the host's atoms beside it. Only the nearest neighbours are listed, so longer bonds may be left out.", "The remaining notes are on the crystal's structure and ground state.", "r²SCAN puts Cu's and Ag's filled d levels too high, so such a compound's gap is typically 0.6 to 1.1 eV too narrow, and can close."], "caution": "Some of these results are doubtful; see the notes after them.", "structure": {"cell": {"a": 6.389, "c": 15.718}, "sites": [["Ba", "3a", 0.4261, 0, "1/3"], ["Cu", "6c", 0.0635, 0.4321, 0.4214], ["Sn", "3b", 0.2945, 0, "5/6"], ["S", "6c", 0.0601, 0.5582, 0.0469], ["S", "6c", 0.1124, 0.7653, 0.502]], "relaxed_in": "r²SCAN", "starting_structure": "a calculated one from the Materials Project"}, "values": {"host_band_gap_eV": 1.6, "stable_charges": null, "transition_levels": [{"charges": "+1/-1", "above_valence_band_eV": null, "below_conduction_band_eV": null}]}, "ground_state": {"method": "r²SCAN", "program": "our DFT code", "energy_above_hull_meV_per_atom": 0, "magnetic_order": "none"}, "notes_on_the_results": {"notes": ["VASP then ran HSE06 on five of the defect's structures and on the perfect cell, with the atoms held. Those are the states that were stable in r²SCAN or might become so, with any other spin that lay lowest in PBEsol but that neither of the two could hold, and the hybrid hasn't tested any other charge. The valence-band top is the perfect cell's highest level, moved by r²SCAN's step from its k-point to the true top, and the gap of 1.6 eV is HSE06's by our DFT code. These values leave out spin–orbit coupling, which narrows the ground state's gap by 0.02 eV.", "The study in r²SCAN has these doubts. At a charge of −1, but for the move of the conduction-band bottom to HSE06's, electrons are bound hardly more deeply than in the perfect crystal, if at all, and may lie on the host. So that charge isn't counted. Whether a charge more negative than 0 is stable isn't known, since that turns on an energy that this method can't give. The hybrid ran only on its structures, so a level beside a charge of −1 isn't settled here either.", "As the Fermi level rises through the gap, the defect's charge seems to go from +1 to −1. (+1/−1) isn't settled: at a charge of 0, the search for a trapped electron found only one that has at most a quarter of its orbital on any one atom, and whose depth this method can't give. Whatever that state's energy, the charges +1 and −1 cross 1.57 eV above the valence-band top and 0.03 eV below the conduction-band bottom, so the donor level is at least that deep. The charge of −1 may not be stable at all, since the state at a charge of 0 may lie lower.", "Counting from the valence-band top, the study from r²SCAN's energies, in the same gap, has (+1/−1) unsettled at 1.44 eV. Not all of that study's levels are settled.", "At a charge of +1, it has 8 S at 3.03 to 3.17 Å and 6 Cu at 3.46 to 3.90 Å, where Ba had 8 S at 3.21 to 3.32 Å and 6 Cu at 3.47 to 3.87 Å. At a charge of −1, it has 8 S at 2.83 to 3.18 Å and 6 Cu at 3.33 to 4.04 Å, where Ba had 8 S at 3.21 to 3.32 Å and 6 Cu at 3.47 to 3.87 Å, and one S atom has moved 1.3 Å off its site.", "These further numbers aren't settled. By HSE06's own states, at +1, 0, −1, −2 and −3, (+1/0) lies 0.20 eV inside the conduction band."], "on_the_method": {"known_error": "Twenty donors' levels were 0.13 eV from measured ones on average, but the eight deeper than 0.1 eV were 0.3 off and the worst 1.2."}}, "run_times": {"this_property": ["Our DFT code, HSE06 single point with band energies (24 atoms, 36 k-points, bands at 1 k-point): 5.0 min on 16 vCPUs (AMD EPYC).", "Our DFT code, r²SCAN single point with band energies (24 atoms, 50 k-points, bands at 4 k-points): 34 s on 4 vCPUs (AMD EPYC).", "Our DFT code, r²SCAN DFPT Γ-point phonons, permittivity and Born charges with their ground state (24 atoms, 72 k-points, further k-points of its own for the field's response): 6.9 min on 16 vCPUs (Intel Xeon 6975P-C).", "pydefect, finite-size charge corrections, 31 runs: 2 to 5 s each on 4 vCPUs (AMD EPYC), summing to 86 s.", "Its runs, timed or not, include those on the perfect crystal, and the semilocal search for the defect's structures."]}}